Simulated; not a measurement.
{"formula": "GdAuPb", "space_group": "F-43m", "property": "magnetic ground state among collinear orders", "method": {"name": "r²SCAN", "program": "dft", "known_error": "On compounds whose moments are Gd's in our tests, it told rightly whether a magnet has a net moment or is an antiferromagnet in 74 of 88, and gave a net moment to 14 of the 68 antiferromagnets. Its competing phases and elements may have used one too. Put on one zero, their energies agreed within 0.13 meV per atom in nine of ten, but about one magnetic run in fifty ended in another state."}, "notes": ["The moments are spins alone, and a site's is that within a sphere whose radius is about 0.4 of its atom's shortest bond.", "The values with spin–orbit coupling rest on a further run, with no atom moved and the spins started along c. All the others leave it out.", "r²SCAN can choose the wrong magnetic order in a metal."], "caution": "Some of these results are doubtful; see the notes after them.", "values": {"magnetic_order": "antiferromagnetic", "kind_of_order_is_decided_in_this_method": true, "net_moment_μB_per_formula_unit": 0.0, "site_moments_μB": {"Gd": [7.08, -7.08]}, "with_spin_orbit": {"sizes_of_spin_moments_μB": {"Gd": 7.05}}, "without_it_on_the_same_k_points": {"sizes_of_spin_moments_μB": {"Gd": 7.08}}, "list_of_orders": [{"order": "the ground state's order (spins opposed in half of the Gd–Gd pairs at 4.84 Å and all at 6.84 Å)", "energy_meV_per_magnetic_atom": -15.1}, {"order": "spins opposed in 2/3 of the Gd–Gd pairs at 4.84 Å and 1/3 at 6.84 Å", "energy_meV_per_magnetic_atom": -11.1}, {"order": "spins opposed in 2/3 of the Gd–Gd pairs at 4.84 Å and none at 6.84 Å", "energy_meV_per_magnetic_atom": -9.9}, {"order": "parallel spins", "energy_meV_per_magnetic_atom": 0}]}, "structure": {"cell": {"a": 6.841}, "sites": [["Gd", "4a", 0, 0, 0], ["Au", "4c", 0.25, 0.25, 0.25], ["Pb", "4b", 0.5, 0.5, 0.5]], "relaxed_in": "r²SCAN", "starting_structure": "a measured one from the Crystallography Open Database"}, "ground_state": {"method": "r²SCAN", "program": "dft", "energy_above_hull_meV_per_atom": 0}, "notes_on_the_results": {"notes": ["By their coarse meshes of k-points, the list's energies can be several meV off.", "Spins are opposed in half of the Gd–Gd pairs at 4.84 Å and in all at 6.84 Å. The spins form alternating (111) layers, 3.9 Å apart.", "This is the lowest state found from four collinear starts. The list's distances and energies, per Gd, are from rougher runs with fewer k-points, on the structure relaxed from parallel spins. With the full k-points, and relaxed only where that promised a gain, this state lies 15.5 meV per Gd below parallel spins. Relaxing this order promised next to no gain, so its structure is the one to which the parallel start relaxed.", "Spin–orbit coupling takes the ground state's density of states at the Fermi level from 0.02 to 0.06 per eV per atom."]}}